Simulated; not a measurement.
{"guest": "F", "face": "Ir(111)", "about": "F on the face and between the atoms under it. That bears on whether it gathers at the face of a growing film of Ir, or is buried in it. The face was cut from the crystal with a = 3.86 Å.", "coverage": "1 F atom in the cell, or 1.7 on each nm²", "method": "Plane-wave PAW DFT in VASP 6.6.1, with its usual datasets at 450 eV. rev-vdW-DF2 made the structures, from the proposals of the learned potential PET-MAD. RPBE, BEEF-vdW and r²SCAN+rVV10 are single points on those, with all lengths scaled to each one's own lattice. The face is an ideal one, in a small cell with no other defect, and energies are electronic unless they say otherwise. The slab is Ir54, 11.1 Å thick with its lowest 18 atoms held, in a cell of 0.58 nm² by 24.6 Å. Its k-mesh is 3×3 for structures and 4×4 shifted for energies, which are extrapolated from a Gaussian smearing of 0.2 eV, and have a dipole correction. The slab's runs have no spin, and each state was tested for a magnet from one start in rev-vdW-DF2. Against rev-vdW-DF2's, lengths are +0.7% in RPBE, +0.6% in BEEF-vdW, -0.4% in r²SCAN+rVV10. A depth is measured from the surface that a ball of radius 4 Å traces as it rolls over the film's nuclei. An atom is on the face where that is negative, shallow down to 2.15 Å, and deep from there to 4.3 Å.", "search": "PET-MAD relaxed 84 starts of the atom, on the face and under it, and found 8 minima that leave the other atoms on their sites. DFT relaxed the lowest few of each zone, and also started in up to three shallow holes where PET-MAD has no minimum. A zone's state is the lowest that ended there. Any structure in which whole planes of the film had slid was set aside, even if lower, since these values are for the unfaulted film. PET-MAD then tried 37 bands between near minima, and 48 pushes of the atom. A top is the highest saddle that DFT converged on the lowest route that was found between two states, and was followed down on both sides. A route may begin at any site on the face whose depth is less than −0.8 Å, since moves along the face are taken to be easier. A lower state or route may exist, and a hop this near the face needn't have the bulk's barrier. Last, as a test, each buried state with a film atom over 0.6 Å off its clean site was shaken at random, by about 0.08 Å an atom, and relaxed again. One such shake can miss an unstable state.", "known_errors": ["Our check against measurements, mostly quoted ones, had only lone atoms in pure metals, with no halogen and only two on a lattice site. It added the interstitials' zero-point energies. For the deepest H's energy against the enthalpy of solution in the bulk, in 14 cases (H), rev-vdW-DF2 was off by a mean 0.11 eV (24% of their mean size), and by 21% in the changes between them, which met our mark. The first figure is 42% in RPBE, 52% in BEEF-vdW and 23% in r²SCAN+rVV10. For the face's state against the deepest, beside the enthalpy of segregation, in 15 cases (C, S, Si and H), rev-vdW-DF2 was off by a mean 0.29 eV (23% of their mean size), and by 56% in the changes between them, which missed our mark. The first figure is 25% in RPBE, 25% in BEEF-vdW and 30% in r²SCAN+rVV10. Those on a lattice site were off by 0.70 eV (50%) and 0.75 eV (79%), against measurements that we had marked beforehand as weak.", "For the barriers against measured ones, most of which are of diffusion in the bulk and were set beside the inner hop's, in 15 cases (C, H, N and O), rev-vdW-DF2 was off by a mean 0.24 eV (18% of their mean size), and by 34% in the changes between them, which missed our mark. The first figure is 17% in RPBE, 19% in BEEF-vdW and 19% in r²SCAN+rVV10.", "In random samples, the differences between a case's states and tops moved by a mean 0.01 eV (1% of their mean size) and at most 0.10 eV, in 174 cases, with two more k-points each way in rev-vdW-DF2. Lone atoms' formation energies then moved by a mean 0.01 eV (1% of their mean size) and at most 0.14 eV, in 171 cases. The Bader charges' grid wasn't tested.", "Our DFT code, a second code with its own datasets, differed on the energies between states and tops by a mean 0.02 eV (1% of their mean size) and at most 0.14 eV, in 122 cases, and in r²SCAN+rVV10 by a mean 0.02 eV (1% of their mean size) and at most 0.15 eV, in 122 cases. It didn't repeat the formation energies.", "On lattice sites, a larger slab moved those differences in rev-vdW-DF2 by a mean 0.11 eV (13% of their mean size) and at most 0.53 eV, in 18 cases, and the formation energies by a mean 0.09 eV (5% of their mean size) and at most 0.59 eV, in 20 cases.", "Between the atoms, a larger slab moved those differences in rev-vdW-DF2 by a mean 0.08 eV (4% of their mean size) and at most 0.37 eV, in 9 cases, and the formation energies by a mean 0.05 eV (4% of their mean size) and at most 0.20 eV, in 9 cases.", "With three times the starts, on the same potential, 1 of 119 states and 1 of 15 tops were new or over 0.05 eV lower."], "states": {"on the face": {"formation_energy_eV": {"from": "HF less ½ H2, in the gas", "rev-vdW-DF2": 0.22, "RPBE": 0.43, "BEEF-vdW": 0.23, "r²SCAN+rVV10": 0.16, "range": "0.27 eV, 104% of their mean size", "signs": "agree"}, "in_rev-vdW-DF2": {"depth_Å": -1.96, "height_over_the_clean_face's_outermost_atoms_Å": 2.03, "nearest_neighbours_Å": {"Ir": [1.96]}, "bader_charge_e": -0.54, "largest_move_of_a_film_atom_Å": 0.07, "strain_energy_of_the_film_without_its_guests_on_the_structures_mesh_eV": 0.06, "wavenumbers_cm-1": "95 98 500", "it_and_its_neighbours_Å": "F 0.00 0.00 2.03; Ir 0.00 0.00 0.07"}}, "shallow": "No minimum was found that leaves the other atoms on their sites. DFT's starts there ended 3 on the face. The lowest structure at that depth, with one of the film's atoms moved by over 1.5 Å, lies +5.58 eV from the state on the face, in rev-vdW-DF2 on the structures' mesh.", "deep": {"formation_energy_eV": {"from": "HF less ½ H2, in the gas", "rev-vdW-DF2": 6.62, "RPBE": 6.94, "BEEF-vdW": 6.57, "r²SCAN+rVV10": 6.62, "range": "0.37 eV, 6% of their mean size", "signs": "agree"}, "energy_over_that_on_the_face_eV": {"rev-vdW-DF2": 6.41, "RPBE": 6.51, "BEEF-vdW": 6.35, "r²SCAN+rVV10": 6.46, "range": "0.16 eV, 2% of their mean size", "signs": "agree"}, "in_rev-vdW-DF2": {"depth_Å": 3.39, "height_over_the_clean_face's_outermost_atoms_Å": -3.49, "nearest_neighbours_Å": {"Ir": [1.99, 2.06, 2.06, 2.06]}, "bader_charge_e": -0.62, "largest_move_of_a_film_atom_Å": 0.68, "strain_energy_of_the_film_without_its_guests_on_the_structures_mesh_eV": 3.25, "wavenumbers_cm-1": "421 423 521", "it_and_its_neighbours_Å": "F 0.00 0.00 -3.49; Ir 0.00 0.00 -1.50; Ir 1.55 0.90 -4.50; Ir -1.55 0.90 -4.50; Ir 0.00 -1.79 -4.50"}}}, "barriers": {"rates": "By transition-state theory for one atom, at kT/h over the highest in free energy of the top and the two states, with no tunnelling or count of equivalent paths. Only that atom vibrates, harmonically and as in rev-vdW-DF2, with modes under 50 cm⁻¹ raised to that. At a top it has the two modes across its own motion.", "°C": [200, 300, 400], "from the face to the deep state": {"route": "PET-MAD's route has 5 saddles, of which DFT tried the highest 3.", "methods_in_which_the_top_lies_under_a_state_so_that_the_barrier_is_only_the_rise": ["RPBE"], "inward": {"barrier_eV": {"rev-vdW-DF2": 6.9, "RPBE": 6.51, "BEEF-vdW": 6.36, "r²SCAN+rVV10": 6.84, "range": "0.54 eV, 8% of their mean size"}, "rev-vdW-DF2_zero_point_change_to_the_top_eV": 0.01, "rev-vdW-DF2_prefactor_at_300_°C_per_s": "9.3e+11", "log10_rate_constant_per_s": {"rev-vdW-DF2": [-61.6, -48.8, -39.8], "RPBE": [-57.7, -45.5, -36.9], "BEEF-vdW": [-56.0, -44.1, -35.7], "r²SCAN+rVV10": [-61.0, -48.2, -39.3], "range": [5.6, 4.7, 4.1]}}, "outward": {"no_single_barrier_or_rate": "In rev-vdW-DF2 on the structures' mesh, the route passes a minimum 0.77 eV under this state, at a depth of 1.9 Å, from which it has to climb 1.31 eV. That minimum would hold the atom, and the top's height wouldn't give the time that this way takes.", "top_over_this_state_eV": {"rev-vdW-DF2": 0.49, "RPBE": -0.18, "BEEF-vdW": 0.01, "r²SCAN+rVV10": 0.38, "range": "0.67 eV, 253% of their mean size"}}, "top_in_rev-vdW-DF2": {"depth_Å": -0.18, "height_over_the_clean_face's_outermost_atoms_Å": 0.13, "nearest_neighbours_Å": {"Ir": [2.09, 2.11, 2.12]}, "bader_charge_e": -0.64, "largest_move_of_a_film_atom_Å": 4.11, "strain_energy_of_the_film_without_its_guests_on_the_structures_mesh_eV": 6.56, "wavenumbers_cm-1": "389 453", "it_and_its_neighbours_Å": "F 0.00 0.00 0.13; Ir -1.55 -1.39 -0.01; Ir 0.17 1.80 1.21; Ir 1.54 -1.45 0.01"}, "minima_on_its_two_sides_in_rev-vdW-DF2": {"outer": {"is": "with one of the film's atoms moved by over 1.5 Å", "depth_Å": -2.03, "eV_against_the_top_on_the_structures_mesh": -3.27}, "inner": {"is": "with one of the film's atoms moved by over 1.5 Å", "depth_Å": 1.9, "eV_against_the_top_on_the_structures_mesh": -1.31}}}}, "run_times": ["rev-vdW-DF2 single points on a crystal at several volumes in VASP (1 atoms): 359 s on 16 vCPUs (AMD EPYC).", "RPBE single points on a crystal at several volumes in VASP (1 atoms): 35 s on 16 vCPUs (AMD EPYC).", "BEEF-vdW single points on a crystal at several volumes in VASP (1 atoms): 226 s on 16 vCPUs (Intel Xeon).", "r²SCAN+rVV10 single points on a crystal at several volumes in VASP (1 atoms): 80 s on 16 vCPUs (AMD EPYC).", "a search with the learned potential PET-MAD, 5 runs (54 to 55 atoms): 19 to 3,267 s each on 16 vCPUs (AMD EPYC, Intel Xeon).", "rev-vdW-DF2 relaxation of a slab in VASP, with the learned potential PET-MAD choosing the steps, 13 runs (54 to 55 atoms): 548 to 4,464 s each on 16 vCPUs (AMD EPYC).", "rev-vdW-DF2 single point on a slab in VASP, with Bader's charges by critic2, 4 runs (54 to 55 atoms): 440 to 609 s each on 16 vCPUs (AMD EPYC).", "RPBE, BEEF-vdW and r²SCAN+rVV10 single points on a slab in VASP, 4 runs (54 to 55 atoms): 1,850 to 2,915 s each on 16 vCPUs (AMD EPYC).", "rev-vdW-DF2 test for spin in VASP (54 atoms): 1,408 s on 16 vCPUs (AMD EPYC).", "rev-vdW-DF2 test for spin, force constants of a guest, and single point without it in VASP, 3 runs (55 atoms): 2,557 to 3,350 s each on 16 vCPUs (AMD EPYC, Intel Xeon).", "rev-vdW-DF2 search for a saddle in VASP, with the learned potential PET-MAD choosing the steps, 3 runs (55 atoms): 1,301 to 2,455 s each on 16 vCPUs (AMD EPYC, Intel Xeon).", "rev-vdW-DF2 band between two minima in VASP, with the learned potential PET-MAD choosing the steps, 3 runs (55 atoms): 1,135 to 9,211 s each on 32 vCPUs (AMD EPYC, Intel Xeon).", "rev-vdW-DF2 relaxations from a saddle's two sides in VASP, with the learned potential PET-MAD choosing the steps (55 atoms): 6,420 s on 16 vCPUs (AMD EPYC).", "rev-vdW-DF2 relaxation of a molecule, and its single points in four functionals, in VASP, 2 runs (2 atoms): 132 to 278 s each on 16 vCPUs (AMD EPYC, Intel Xeon)."]}